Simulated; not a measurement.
{"formula": "Cs2CdMnCl6", "space_group": "Fm-3m", "property": "altermagnetism and spin splitting", "method": {"name": "r²SCAN+U+rVV10 (U = 1.7 eV on Mn)", "program": "dft", "known_error": "Its classing of a given order agreed with a second analysis for all 137 antiferromagnets in our tests, so it is as sure as the calculated order and structure."}, "notes": ["The remaining notes are on the crystal's structure and ground state.", "In our tests on five chlorides and bromides, the gap in r²SCAN with a U was up to 1.5 eV too narrow.", "r²SCAN+U+rVV10 can choose the wrong magnetic order, or give one to a crystal that really has none."], "structure": {"cell": {"a": 10.301}, "sites": [["Cs", "8c", 0.25, 0.25, 0.25], ["Cd", "4a", 0, 0, 0], ["Mn", "4b", 0.5, 0.5, 0.5], ["Cl", "24e", 0.2542, 0, 0]], "relaxed_in": "r²SCAN+U+rVV10 (U = 1.7 eV on Mn)", "starting_structure": "a calculated one from the Alexandria database"}, "values": {"is_altermagnet": false, "largest_spin_moment_within_a_sphere_μB": 4.48}, "ground_state": {"method": "r²SCAN+U+rVV10", "program": "dft", "energy_above_hull_meV_per_atom": 2, "magnetic_order": "antiferromagnetic"}, "notes_on_the_results": {"notes": ["In the calculated order, spins are opposed in 2/3 of the Mn–Mn pairs at 7.28 Å and in none at 10.30 Å. The real crystal's pattern can be another.", "It isn't an altermagnet, since a translation takes one spin's atoms to the other's, which makes the two spins' bands the same at every k-point. None of the orders that were searched is one."]}}